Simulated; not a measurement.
{"formula": "SrAu2Bi4", "space_group": "Cmmm", "property": "Bader charges", "method": {"name": "r²SCAN+rVV10, with Bader's analysis of the density", "program": "our DFT code", "known_error": "In our tests on over 100 crystals, our DFT code's and VASP's mean charges of an element differed by 0.01 e in the median, and by about 0.3 e at most, in perchlorates, where our DFT code's match a calculation with all the electrons."}, "notes": ["A Bader charge is not an oxidation state: in a salt it's usually smaller, and in an alloy it also counts how the atoms share the space.", "Our own script averages the atoms' charges, and gives any maximum of the density on a bond between two like atoms of a non-metal or metalloid to those atoms.", "Electrons between the atoms, as in an electride, count as an atom's unless the density has a maximum there.", "The values leave out spin–orbit coupling."], "values": {"mean_charges_e": {"Sr": 1.48, "Au": -0.87, "Bi": 0.07}, "mean_basin_volumes_Å3": {"Sr": 20.9, "Au": 28.7, "Bi": 31.0}}, "structure": {"cell": {"a": 4.632, "b": 18.888, "c": 4.627}, "sites": [["Sr", "2a", 0, 0, 0], ["Au", "4j", 0, 0.4295, 0.5], ["Bi", "4i", 0, 0.3333, 0], ["Bi", "4j", 0, 0.1653, 0.5]], "relaxed_in": "r²SCAN+rVV10", "starting_structure": "a calculated one from the Alexandria database"}, "ground_state": {"method": "r²SCAN+rVV10", "program": "our DFT code", "energy_above_hull_meV_per_atom": 84, "magnetic_order": "none"}, "run_times": {"this_property": ["Our DFT code, r²SCAN+rVV10 single point with Bader charges (7 atoms, 540 k-points): 12 s on 16 vCPUs (AMD EPYC)."]}}